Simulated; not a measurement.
{"series": "RuO2* → RuO* + O*, on the clean faces of conductors", "what_changes": "the face", "about": "These values are gathered from the members' own records, and the series may have further members that aren't given here. A pair of members is compared in the methods that have both. The methods disagree on it if two put it in opposite orders, each by more than any stated margin, and it's otherwise too close to tell if one is within that margin. Signs are counted likewise. A percentage is null where the mean size is within the margin. Agreement between methods doesn't show that they're right.", "quantities": [{"quantity": "the reaction's energy, in eV", "methods_and_checks": ["Plane-wave PAW DFT. rev-vdW-DF2 made the structures and vibrations, from starts that learned potentials proposed, and r²SCAN+rVV10, optB88-vdW and RPBE are single points on those structures. optB88-vdW is close kin to rev-vdW-DF2, so their agreement shows little, and RPBE has no dispersion, so it binds large fragments too weakly. A star marks what is adsorbed. Each fragment is alone in its cell on a clean face, where a film that grows is crowded and rough. Energies are electronic, with no zero-point energy unless they say so. Against 9 binding energies of H, O and small molecules on Ru, Rh and Ir, derived from measurements, the mean absolute error was 0.33 eV (29% of the mean size) in rev-vdW-DF2, 0.49 (43%) in r²SCAN+rVV10, 0.33 (29%) in optB88-vdW and 0.29 (25%) in RPBE. In rev-vdW-DF2, all of them were too strong. RPBE's error is mostly that of NH₃ and two alkanes, which it binds too weakly or not at all. In rev-vdW-DF2, 7 differences between them of over 0.2 eV (0.61 on average) were 25% off, and 100% had the right sign. So rev-vdW-DF2 missed our pass mark (0.2 eV and 25%, with differences under 50% off and 85% right in sign). Trends between faces are barely tested. No measured case had a halogen, a precursor or a large ligand, or was on Mo or a compound. In all 26 whole reactions that were checked against tabulated enthalpies (of metal halides, carbonyls and RuO₄), all four methods put the way from the gaseous precursor to the film too far uphill, by a mean 1.6 to 1.9 eV a molecule (47% to 57% of the mean size). Their spread doesn't show this error, and how it's shared among the steps is unknown."], "members": [{"member": "CsCl-type RuSi(110)", "note": "RuO2* moves an atom of the slab by 1.56 Å, so it doesn't simply lie on the face as that was cut.", "rev-vdW-DF2": 0.57, "r²SCAN+rVV10": 0.38, "optB88-vdW": 1.04, "RPBE": 0.39}, {"member": "Ru(0001)", "rev-vdW-DF2": -0.41, "r²SCAN+rVV10": -0.41, "optB88-vdW": -0.41, "RPBE": -0.72}, {"member": "Ru(10-11)", "rev-vdW-DF2": -0.11, "r²SCAN+rVV10": -0.12, "optB88-vdW": -0.1, "RPBE": -0.18}, {"member": "Ru(10-15)", "rev-vdW-DF2": -0.58, "r²SCAN+rVV10": -0.63, "optB88-vdW": -0.56, "RPBE": -0.62}, {"member": "RuAl(100)", "rev-vdW-DF2": 0.04, "r²SCAN+rVV10": 0.44, "optB88-vdW": -0.05, "RPBE": 0.15}, {"member": "RuAl(110)", "rev-vdW-DF2": -0.22, "r²SCAN+rVV10": -0.18, "optB88-vdW": -0.14, "RPBE": -0.54}], "agreement": {"margin": 0.05, "all methods but RPBE": {"on_each_member's_sign": {"agree": 5, "disagree": 0, "too_close_to_tell": 1}, "on_each_pair's_order": {"agree": 12, "disagree": 1, "too_close_to_tell": 2}}, "all methods": {"on_each_member's_sign": {"agree": 5, "disagree": 0, "too_close_to_tell": 1}, "on_each_pair's_order": {"agree": 11, "disagree": 2, "too_close_to_tell": 2}}, "r²SCAN+rVV10 against rev-vdW-DF2": {"on_each_member's_sign": {"agree": 5, "disagree": 0, "too_close_to_tell": 1}, "on_each_pair's_order": {"agree": 14, "disagree": 1}, "mean_difference": 0.0317, "mean_absolute_difference_as_percent_of_the_mean_size": 35.8, "mean_absolute_difference_in_changes_between_members_as_percent_of_their_mean_size": 44.8}, "optB88-vdW against rev-vdW-DF2": {"on_each_member's_sign": {"agree": 5, "disagree": 0, "too_close_to_tell": 1}, "on_each_pair's_order": {"agree": 13, "disagree": 0, "too_close_to_tell": 2}, "mean_difference": 0.0817, "mean_absolute_difference_as_percent_of_the_mean_size": 34.7, "mean_absolute_difference_in_changes_between_members_as_percent_of_their_mean_size": 42.3}, "RPBE against rev-vdW-DF2": {"on_each_member's_sign": {"agree": 5, "disagree": 0, "too_close_to_tell": 1}, "on_each_pair's_order": {"agree": 14, "disagree": 1}, "mean_difference": -0.135, "mean_absolute_difference_as_percent_of_the_mean_size": 53.4, "mean_absolute_difference_in_changes_between_members_as_percent_of_their_mean_size": 42.6}}}, {"quantity": "the barrier, as the rise from the reactants to the highest of them, the top and the products, in eV", "methods_and_checks": ["Plane-wave PAW DFT. rev-vdW-DF2 made the structures and vibrations, from starts that learned potentials proposed, and r²SCAN+rVV10, optB88-vdW and RPBE are single points on those structures. optB88-vdW is close kin to rev-vdW-DF2, so their agreement shows little, and RPBE has no dispersion, so it binds large fragments too weakly. A star marks what is adsorbed. Each fragment is alone in its cell on a clean face, where a film that grows is crowded and rough. Energies are electronic, with no zero-point energy unless they say so. Against 15 barriers of small molecules on Ru, Rh, Ir and NiAl, derived from measurements (three are those of functionals that match molecular beams, one of them RPBE), the mean absolute error was 0.41 eV (46% of the mean size) in rev-vdW-DF2, 0.50 (55%) in r²SCAN+rVV10, 0.35 (39%) in optB88-vdW and 0.16 (18%) in RPBE. On average rev-vdW-DF2 put the 7 from the gas 0.56 eV (77%) too low, the 5 splittings on the surface 0.29 eV (31%) too low and the 3 recombinations 0.28 eV (22%) too high. In rev-vdW-DF2, 29 differences between them of over 0.2 eV (0.87 on average) were 58% off, and 86% had the right sign. So rev-vdW-DF2 missed our pass mark (0.2 eV and 25%, with differences under 50% off and 85% right in sign). RPBE met it. Trends between faces are barely tested. No measured case had a halogen, a precursor or a large ligand, or was on Mo or a silicide. In all 26 whole reactions that were checked against tabulated enthalpies (of metal halides, carbonyls and RuO₄), all four methods put the way from the gaseous precursor to the film too far uphill, by a mean 1.6 to 1.9 eV a molecule (47% to 57% of the mean size). Their spread doesn't show this error, and how it's shared among the steps is unknown."], "members": [{"member": "CsCl-type RuSi(110)", "note": "RuO2* moves an atom of the slab by 1.56 Å, so it doesn't simply lie on the face as that was cut. ", "rev-vdW-DF2": 1.41, "r²SCAN+rVV10": 1.15, "optB88-vdW": 1.85, "RPBE": 1.37}, {"member": "Ru(0001)", "rev-vdW-DF2": 0.2, "r²SCAN+rVV10": 0.19, "optB88-vdW": 0.2, "RPBE": 0.21}, {"member": "Ru(10-11)", "rev-vdW-DF2": 0.71, "r²SCAN+rVV10": 0.82, "optB88-vdW": 0.69, "RPBE": 0.41}, {"member": "Ru(10-15)", "rev-vdW-DF2": 0.34, "r²SCAN+rVV10": 0.37, "optB88-vdW": 0.34, "RPBE": 0.41}, {"member": "RuAl(100)", "note": "On the lowest proposed path DFT couldn't converge this step's saddle, so the barrier is only an estimate, which may be too high or too low. ", "rev-vdW-DF2": 0.55, "r²SCAN+rVV10": 0.9, "optB88-vdW": 0.47, "RPBE": 0.71}, {"member": "RuAl(110)", "rev-vdW-DF2": 0.32, "r²SCAN+rVV10": 0.42, "optB88-vdW": 0.3, "RPBE": 0.14}], "agreement": {"margin": 0.05, "all methods but RPBE": {"on_each_member's_sign": {"agree": 6, "disagree": 0}, "on_each_pair's_order": {"agree": 13, "disagree": 1, "too_close_to_tell": 1}}, "all methods": {"on_each_member's_sign": {"agree": 6, "disagree": 0}, "on_each_pair's_order": {"agree": 11, "disagree": 2, "too_close_to_tell": 2}}, "r²SCAN+rVV10 against rev-vdW-DF2": {"on_each_member's_sign": {"agree": 6, "disagree": 0}, "on_each_pair's_order": {"agree": 13, "disagree": 1, "too_close_to_tell": 1}, "mean_difference": 0.0533, "mean_absolute_difference_as_percent_of_the_mean_size": 24.4, "mean_absolute_difference_in_changes_between_members_as_percent_of_their_mean_size": 46.8}, "optB88-vdW against rev-vdW-DF2": {"on_each_member's_sign": {"agree": 6, "disagree": 0}, "on_each_pair's_order": {"agree": 14, "disagree": 0, "too_close_to_tell": 1}, "mean_difference": 0.0533, "mean_absolute_difference_as_percent_of_the_mean_size": 15.9, "mean_absolute_difference_in_changes_between_members_as_percent_of_their_mean_size": 36.1}, "RPBE against rev-vdW-DF2": {"on_each_member's_sign": {"agree": 6, "disagree": 0}, "on_each_pair's_order": {"agree": 11, "disagree": 2, "too_close_to_tell": 2}, "mean_difference": -0.0467, "mean_absolute_difference_as_percent_of_the_mean_size": 21.5, "mean_absolute_difference_in_changes_between_members_as_percent_of_their_mean_size": 41.7}}}]}